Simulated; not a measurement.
{"material": "amorphous Al₀.₉Si₀.₁O₁.₅₅ on InSb", "family": "amorphous insulators on silicon, germanium and other cubic channels", "design": {"channel": "InSb", "host": "Al", "guest": "Si", "share": 0.1, "nitrogen": 0}, "what": "band alignment of amorphous Al₀.₉Si₀.₁O₁.₅₅ and InSb(001), as the mean of 10 stacks", "method": "A stack is periodic, with two abrupt interfaces on InSb(001), and has no native oxide, interlayer or hydrogen. No fixed charge is added. Both of the channel's faces end in In. The insulator has just enough extra anions to take the electrons of the faces' cut bonds. The insulator was melted and quenched between the faces by the learned potential PET-MAD, with every mass set to 25 u, under restraints that keep the channel whole, its back bonds free of anions, the anions apart and the film unpolarised. Then r²SCAN relaxed it for up to about eight steps at one k-point, with the channel's inner planes held, and lined up the two sides by the potentials at their atoms. The insulator's edges are medians over 6 cells of the glass alone, which PET-MAD quenched and r²SCAN relaxed. They are from PBE0 with 1/ε∞ of exact exchange, in one snapshot of PET-MAD's zero-point and 300 K vibrations. The channel's edges are HSE06's at r²SCAN's lattice, with the valence edge raised as spin–orbit coupling raises r²SCAN's. The code is our DFT code, but for the channel's lattice and spin–orbit shift and the glass's ε∞, which are VASP's. VASP is version 6.6.1, in our patched build r9 for the channel, and our patched build r10 for the permittivity. Stacks and cells of the glass are tested by their structures, with limits of our own, and those that fail are left out of the means. A stack fails if no chain of bonds leads through its insulator, if it holds a molecule of N₂, or if it partly crystallised. A cell of the glass fails for either of the last two reasons, and also counts as partly crystallised if neighbouring cations' bond-order vectors q₆ overlap by over 0.5 on average. One with a bond between two anions is also run in r²SCAN on 2×2×2 k-points, and fails unless it has a gap of at least 0.5 eV there. Any that fail several tests are counted under only one. The method's own check against measurements was made without these tests. PET-MAD gives forces in two ways, as the gradient of its energy and by a quicker direct prediction, which needn't agree with it. The glass alone was quenched with the gradient. The stacks, and the glasses in the method's own check against measurements, were quenched with the direct forces. On average, the middles of the stacks' films are 94% as dense as the glass. The optical permittivity is from r²SCAN in VASP.", "check_against_measurements": {"summary": "This method failed its check, against internal photoemission from one group on 12 channels and photoemission from seven groups on silicon. Between channels, a change in the insulator's conduction edge over the channel's valence edge was 0.68 eV off (root mean square), where 0.5 was allowed and predicting no change gives 0.70. A change of insulator was 0.69 eV off for electrons, against 0.64, and 0.87 for holes, against 0.92. Without silica, both were about twice as far off as predicting no change. Against internal photoemission, the conduction edges of insulators other than silica lay 0.5 eV too low on silicon, on average, and 0.5 eV too high on germanium. Barriers for holes were 0.7 eV too high on average, and Al₂O₃'s and HfO₂'s on silicon 0.9 to 2.3 eV too high. Nine of the alloy channels weren't compared, SiGe among them. The channel's gap, which the barrier for electrons subtracts, is unchecked, as are the density, the permittivity and the bonds.", "properties": {}}, "caveats": ["The potential feels no long-range field, and it sets where the ions near the interface end up, and so the interface's dipole. Melting eight pairs again in r²SCAN moved their mean barriers by up to 0.7 eV, and the standard errors leave that out.", "A stack has a gap if r²SCAN gives it over 0.3 eV at its one k-point. The others are averaged in, and the mean is unsound if they are the majority.", "By our own rule, a cell is partly crystallised if its cations' strongest Bragg peak is over half a perfect crystal's. Glassy ones have 0.15 to 0.4 of it, and some lie between.", "The hybrid's gaps of these glasses can miss those of real films by about 2 eV either way. Silica's is 9.9 eV against a measured 8.9 (Afanas'ev and Stesmans, 2000)."], "caution": "Some of these results are doubtful; see the notes after them.", "against_photoemission": "This very pair wasn't compared. In the check's Al₂O₃ on InSb, the insulator's conduction edge over the channel's valence edge is 0.12 eV above one group's measured value, and the barrier for holes is 0.94 eV above what follows from that group's gap of the insulator. This design may miss by another amount.", "percent_of_stacks_with_a_gap": 100.0, "channel_gap_ev": 0.017, "values": {"electron_barrier_ev": 3.344, "hole_barrier_ev": 4.075, "insulator_gap_ev": 7.435, "density_g_cm3": 2.859, "optical_permittivity": 2.587}, "standard_errors_of_sampling": {"electron_barrier_ev": 0.098, "hole_barrier_ev": 0.144, "insulator_gap_ev": 0.129, "density_g_cm3": 0.05, "optical_permittivity": 0.032}, "standard_deviation_between_stacks_ev": 0.3, "with_the_glass_edges_from": {"r2scan": {"electron_barrier_ev": 2.467, "hole_barrier_ev": 2.041}, "hse06": {"electron_barrier_ev": 2.695, "hole_barrier_ev": 2.896}, "dielectric_dependent_pbe0_at_rest": {"electron_barrier_ev": 3.476, "hole_barrier_ev": 4.222}}, "tests_of_the_structures": {"stacks": {"calculated": 10, "passed": 10}, "cells_of_the_glass": {"calculated": 6, "passed": 6}}, "definitions": "The barrier for holes is the channel's valence edge less the insulator's, and that for electrons is the insulator's conduction edge less the channel's. By our own rule, the glass's valence edge passes over one filled level for every 20 anions, which in oxides usually puts it 0.2 to 0.7 eV under the highest, and with nitrogen can put it further. Its conduction edge passes over up to as many empty levels that are spread over fewer than ten atoms.", "notes_on_the_results": {"caveats": ["The channel has next to no gap in this calculation, and any that the real one has would lower the barrier for electrons."]}, "run_times": ["r²SCAN and HSE06 on the channel's crystal in our DFT code (8 atoms): 59 s on 16 vCPUs (AMD EPYC).", "melt and quench of the insulator on the channel with PET-MAD, 10 runs (314 atoms): 1,057 to 1,584 s each on 16 vCPUs (AMD EPYC, Intel Xeon).", "r²SCAN relaxation of the stack in our DFT code, 10 runs (314 atoms): 298 to 627 s each on 16 vCPUs (AMD EPYC, Intel Xeon).", "melt, quench and vibrations of the glass with PET-MAD, on its energy's gradient, 6 runs (125 atoms): 4,463 to 4,611 s each on 4 vCPUs (AMD EPYC).", "r²SCAN relaxation of the glass in our DFT code, 6 runs (125 atoms): 143 to 1,448 s each on 16 vCPUs (AMD EPYC, Intel Xeon).", "levels of the glass in our DFT code, once with HSE06 and twice with dielectric-dependent PBE0, 6 runs (125 atoms): 157 to 767 s each on 16 vCPUs (AMD EPYC, Intel Xeon)."]}